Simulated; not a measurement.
{"material": "P6₃/mmc VP(10-10) on Fm-3m LaSe(100)", "family": "joints between two conductors", "design": {"substrate": "LaSe", "film": "VP", "fit": 1}, "method": "One abrupt interface between two stoichiometric slabs in vacuum, at 0 K, with the film strained to the substrate. Indices are on the axes of each space group's standard setting. Each crystal was relaxed beforehand in r²SCAN+rVV10 in VASP. The learned potential PET-MAD ranked its faces and endings, and with D3 chose the arrangement, and but for magnetic metals and some other magnets set the film's thinning and inner displacements and each slab's far face, which DFT holds as they are. r²SCAN+rVV10 in our DFT code (PAW, 480 eV, dipole correction) relaxed up to 6 Å on each side of the interface, and the same atoms of each slab alone, for up to three pairs of endings. The values are those of the pair with the highest work of separation less the cost of its two cuts, which is the potential's less what the bare slabs gain in DFT.", "check_against_measurements": {"summary": "The works were compared with published values for 30 pairs. The 6 pairs of solid elements, whose values rest on estimated surface energies, were 0.27 J/m² off (root mean square), but the 24 of a metal on a carbide, nitride or boride, mostly measured as liquid drops and then raised by 28% (the median by which the solid metals' calculated surface energies exceed their liquids' measured surface tensions), were 1.3 J/m² too high on average, and their differences hardly beat predicting none (1.15 against 1.26 J/m²). The work functions of 41 faces, nearly all of elements, were 0.31 eV off, and 0.11 eV too low on average. Works between other compounds, and the distance, are unchecked. About a fifth of the library was added after this comparison: most of its magnets, ordered alloys and semimetals, every crystal of over 24 atoms, and those with Pr, Nd or a noble gas.", "properties": {"work of separation": {"bar": "missed, with an error in a change of 1.18 J/m², against a bar of 0.45 and 1.44 for predicting no change", "least_change_taken_as_resolved": "1.45 J/m²"}, "contact potential": {"bar": "missed, with an error in a change of 0.41 eV, against a bar of 0.30 and 0.82 for predicting no change", "least_change_taken_as_resolved": "0.45 eV"}}}, "warnings": ["Nothing tests how far the two crystals would react in time, or whether this interface could be grown. Other faces, endings or oxygen contents can give very different values."], "substrate": {"formula": "LaSe", "space_group": "Fm-3m", "lattice_lengths_A": [6.083, 6.083, 6.083], "face": "(100)", "cells_in_the_ending": 1, "outer_planes_before_relaxing": "LaSe, LaSe at 3.0 Å", "on_the_relaxed_bare_face": "each element's outermost atom lies at a depth of 0.0 Å for Se and 0.3 Å for La", "bare_work_function_eV": 2.24}, "film": {"formula": "VP", "space_group": "P6_3/mmc", "lattice_lengths_A": [3.137, 3.137, 6.195], "face": "(10-10)", "cells_in_the_ending": 1, "outer_planes_before_relaxing": "P, V₂ at 0.9 Å, P at 1.8 Å, P at 2.7 Å", "on_the_relaxed_bare_face": "each element's outermost atom lies at a depth of 0.0 Å for P and 1.1 Å for V", "note": "The lattice lengths are the unstrained crystal's, and the bare levels the strained film's.", "bare_work_function_eV": 4.92}, "fit": "2 cells of VP(10-10) on 2 of LaSe(100), with [1-210] along [001], in 37.0 Å² and 56 atoms; the film is strained by −1.8% and −3.0% in the plane and +2.1% along its normal", "values": {"work_of_separation_J_per_m2": 1.62, "shortest_distance_across_A": 2.99, "contact_potential_eV": 2.69}, "standard_errors": {}, "definitions": {"work_of_separation_J_per_m2": "The energy to part the interface into two relaxed slabs, with the film still strained.", "shortest_distance_across_A": "The shortest distance between an atom of the substrate and one of the film.", "contact_potential_eV": "The film's work function less the substrate's, on the bare faces that join."}, "search": ["the learned potential PET-MAD, with D3's dispersion, relaxed 32 placings, and has a work of separation of 1.71 J/m² for this one", "LaSe ends, before relaxing and in one cell of its face, in LaSe, LaSe at 3.0 Å", "VP ends, before relaxing and in one cell of its face, in P, V₂ at 0.9 Å, P at 1.8 Å, P at 2.7 Å"], "other_endings": [], "bonding": "shortest distance across 2.99 Å (P–La, the film's atom first); contacts within 1.17 times their covalent radii and 0.7 Å of both atoms' shortest: P–La 10.8 per nm² at 2.99 Å, V–La 5.4 per nm² at 3.36–3.37 Å", "structure": {"cell_A": [[4.302, 4.302, 0.0], [-4.302, 4.302, 0.0], [0.0, 0.0, 38.4]], "symbols": "La Se La Se La Se La Se La Se La Se La Se La Se P V V P P V V P P V V P P V V P P V V P P V V P P V V P P V V P P V V P P V V P", "substrate_atoms": 16, "positions_from_the_learned_potential_A": [[2.15, 2.16, 6.96], [-0.0, 0.01, 6.67], [-0.0, 0.0, 9.82], [2.15, 2.15, 9.86], [-2.13, 6.43, 12.84], [-0.01, 0.01, 12.98], [4.21, 4.39, 16.44], [-2.05, 6.35, 15.77], [-2.15, 2.16, 6.96], [-0.0, 4.31, 6.67], [-0.0, 4.3, 9.82], [-2.15, 2.15, 9.86], [2.15, 6.46, 12.84], [0.02, 4.28, 12.98], [0.1, 4.19, 16.44], [2.07, 6.53, 15.78], [-2.13, 4.28, 31.73], [-2.07, 6.36, 30.6], [-0.05, 4.34, 30.6], [0.02, 2.13, 29.85], [-1.06, 5.35, 28.83], [-3.22, 5.37, 27.95], [-1.05, 3.19, 27.95], [3.24, 5.35, 27.0], [-2.14, 4.28, 26.14], [-2.14, 6.43, 25.19], [0.01, 4.28, 25.19], [0.01, 2.13, 24.24], [-1.06, 5.35, 23.38], [-3.2, 5.34, 22.44], [-1.07, 3.21, 22.45], [3.24, 5.36, 21.55], [-2.14, 4.28, 20.55], [2.12, 2.17, 19.79], [0.08, 4.22, 19.8], [0.02, 2.13, 18.63], [0.02, 6.43, 31.73], [0.08, 8.51, 30.6], [2.1, 6.49, 30.6], [2.17, 4.28, 29.85], [1.09, 7.5, 28.83], [-1.07, 7.52, 27.95], [1.1, 5.34, 27.95], [1.09, 3.2, 27.0], [0.01, 6.43, 26.14], [0.01, 8.58, 25.19], [2.16, 6.43, 25.19], [2.17, 4.28, 24.24], [1.09, 7.5, 23.38], [-1.05, 7.49, 22.44], [1.08, 5.36, 22.44], [1.1, 3.2, 21.55], [0.02, 6.43, 20.55], [4.25, 4.34, 19.8], [2.22, 6.38, 19.78], [2.16, 4.28, 18.63]], "relaxed_positions_A": [[2.15, 2.16, 6.96], [-0.0, 0.01, 6.67], [-0.0, 0.0, 9.82], [2.15, 2.15, 9.86], [-2.14, 6.44, 12.85], [-0.01, 0.01, 12.99], [4.19, 4.41, 16.39], [-2.03, 6.33, 15.8], [-2.15, 2.16, 6.96], [-0.0, 4.31, 6.67], [-0.0, 4.3, 9.82], [-2.15, 2.15, 9.86], [2.14, 6.46, 12.85], [0.01, 4.29, 12.99], [0.12, 4.18, 16.39], [2.04, 6.56, 15.8], [-2.14, 4.28, 31.74], [-2.07, 6.37, 30.61], [-0.05, 4.35, 30.61], [0.01, 2.13, 29.86], [-1.06, 5.36, 28.84], [-3.23, 5.37, 27.95], [-1.05, 3.19, 27.96], [3.24, 5.36, 27.01], [-2.14, 4.28, 26.15], [-2.14, 6.44, 25.2], [0.01, 4.28, 25.2], [0.01, 2.13, 24.25], [-1.06, 5.36, 23.38], [-3.2, 5.35, 22.42], [-1.07, 3.22, 22.42], [3.24, 5.36, 21.49], [-2.14, 4.28, 20.54], [2.14, 2.16, 19.73], [0.05, 4.24, 19.75], [0.01, 2.13, 18.58], [0.01, 6.43, 31.74], [0.08, 8.52, 30.61], [2.1, 6.5, 30.61], [2.16, 4.28, 29.86], [1.09, 7.51, 28.84], [-1.08, 7.52, 27.95], [1.1, 5.35, 27.96], [1.09, 3.21, 27.01], [0.01, 6.43, 26.15], [0.01, 8.59, 25.2], [2.16, 6.43, 25.2], [2.16, 4.28, 24.25], [1.09, 7.51, 23.38], [-1.05, 7.5, 22.42], [1.08, 5.37, 22.42], [1.09, 3.2, 21.49], [0.01, 6.43, 20.54], [4.27, 4.32, 19.75], [2.19, 6.41, 19.73], [2.16, 4.28, 18.58]], "largest_force_eV_per_A": 0.024}, "run_times": ["structure search with the learned potential PET-MAD and D3 (56 atoms): 91 s on 16 vCPUs (AMD EPYC).", "r²SCAN+rVV10 relaxation of a slab in our DFT code, 3 runs (16 to 56 atoms): 47 to 245 s each on 16 vCPUs (Intel Xeon).", "r²SCAN+rVV10 single point of a slab in our DFT code, 3 runs (16 to 56 atoms): 38 to 149 s each on 16 vCPUs (Intel Xeon)."]}